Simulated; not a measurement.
{"formula": "KIn2WF8", "space_group": "C2/m", "property": "orbital make-up of the electronic states", "method": {"name": "r²SCAN+U (U = 3 eV on W), with Löwdin's projections of the states", "program": "our DFT code", "known_error": "In our tests on eleven compounds of Cr to Ni, VASP's U, which acts on other orbitals than our DFT code's, gave the d states 1 to 9 points more of the valence edge, in one made the lowest empty state another band's, and moved the d states' centre up by up to 0.4 eV and the anion's p down by up to 0.6 in the five where those were compared, while another choice of orbitals often changes a share by 10 to 60% of itself."}, "notes": ["Our DFT code projects the states on free atoms' orbitals, made orthogonal by Löwdin's method, and our own script averages over energy, so counts and shares are approximate.", "The values leave out spin–orbit coupling.", "The remaining notes are on the crystal's structure and ground state.", "The gap in r²SCAN+U may be too narrow, but a U on Mo or W can also open a gap in a crystal that is really a metal.", "The magnetic orders were compared without spin–orbit coupling, which is strong on W, and can change which is lowest.", "r²SCAN+U can choose the wrong magnetic order, or give one to a crystal that really has none."], "caution": "The crystal's structure or ground state is in some doubt; see the notes after the results.", "values": {"filled_shells": null, "shares_of_the_band_edges_percent": null}, "structure": {"cell": {"a": 7.874, "b": 7.783, "c": 6.857, "beta": 97.63}, "sites": [["K", "2a", 0, 0, 0], ["In", "4i", 0.4874, 0, 0.7317], ["W", "2c", 0, 0, 0.5], ["F", "4g", 0, 0.3397, 0], ["F", "4i", 0.2034, 0, 0.721], ["F", "8j", 0.1065, 0.1747, 0.3531]], "relaxed_in": "r²SCAN+U (U = 3 eV on W)", "starting_structure": "a calculated one from the Alexandria database"}, "ground_state": {"method": "r²SCAN+U", "program": "our DFT code", "energy_above_hull_meV_per_atom": 175, "magnetic_order": "antiferromagnetic", "kind_of_order_is_decided_in_this_method": false}, "notes_on_the_results": {"notes": ["A run for this analysis departs from the ground state's: the bands overlap by at least 0.07 eV where they had a gap of 0.60, though this report still divides filled states from empty ones at the valence-band top. So one of the two isn't converged, or they are in different states. For that reason its figures, which follow, don't count as the crystal's values. Filled states per atom, of the shells that this analysis covers, with their centre, and in brackets their mean energies around the 10% and the 90% mark: K 3p, 6.0 electrons at −13.66 eV (−13.77 to −13.52); In 5s, 1.2 electrons at −3.48 eV (−8.14 to −0.24); In 5p, 0.7 electrons at −4.58 eV (−7.60 to −1.62); W 5d, 3.3 electrons at −5.28 eV (−8.26 to −1.46); F 2p, 5.6 electrons at −6.11 eV (−7.91 to −4.75). Energies are from the valence-band top, and states are counted down to −12 eV, or −17 for K 3p and In 5s. A shell may have gaps between its marks, and a little weight in a distant band can pull either one far out. The U lowers the filled states of the shell that it acts on and raises the empty ones, so these figures depend on its size.", "A run for this analysis departs from the ground state's: the bands overlap by at least 0.07 eV where they had a gap of 0.60, though this report still divides filled states from empty ones at the valence-band top. So one of the two isn't converged, or they are in different states. For that reason its figures, which follow, don't count as the crystal's values. States within 0.3 eV of the valence-band top: 67% In 5s, 15% F 2p, 11% In 5p, 2% W 5d and 6% in other orbitals. The highest filled state itself is 66% In 5s, 16% F 2p, 12% In 5p, 1% W 5d and 5% in other orbitals. States within 0.3 eV of the conduction-band bottom: 67% In 5s, 16% F 2p, 12% In 5p, 2% W 5d and 4% in other orbitals. The lowest empty state itself is 61% In 5s, 15% F 2p, 13% In 5p, 5% W 5d and 6% in other orbitals. The analysis covers only In 5s, In 5p, W 5d and F 2p, so any other shell, such as the s of K and W, counts among the other orbitals, however large its part. The U lowers the filled states of the shell that it acts on and raises the empty ones, so these figures depend on its size.", "The remaining notes are on the crystal's structure and ground state.", "The crystal's relaxation began in space group P-1 with 12 atoms in the primitive cell, and ended within 0.03 Å of the higher symmetry of space group C2/m.", "Started from a learned potential's guess instead, DFT relaxes the crystal into another form, with space group P-1 and 20.39 Å³ per atom, which is 5 meV per atom lower, and which the energy above the hull doesn't count.", "The lowest calculated mixture of competing phases rests on the fitted energy of W, with which that metal's compounds are usually off by 0.1 eV for each of its atoms, and seldom by over 0.3. Alloys and other metal-rich compounds of W are left out in r²SCAN+U, and one of them might lower the mixture.", "The electrons with a U may settle in several states, and this is the lowest that a search found in this cell."]}, "run_times": {"this_property": ["Our DFT code, r²SCAN+U single point with density of states, 2 runs (24 atoms, 8×8×8 k-mesh for the density of states, spin-polarised): 3.1 min (100 k-points) and 5.0 min (6×6×6 k-mesh) on 16 vCPUs (Intel Xeon)."]}}